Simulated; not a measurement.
{"formula": "Sn2GeSi", "space_group": "I-42d", "property": "Bader charges", "method": {"name": "r²SCAN, with Bader's analysis of the density", "program": "our DFT code", "known_error": "In our tests on over 100 crystals, our DFT code's and VASP's mean charges of an element differed by 0.01 e in the median, and by about 0.3 e at most, in perchlorates, where our DFT code's match a calculation with all the electrons."}, "notes": ["A Bader charge is not an oxidation state: in a salt it's usually smaller, and in an alloy it also counts how the atoms share the space.", "Our own script averages the atoms' charges, and gives any maximum of the density on a bond between two like atoms of a non-metal or metalloid to those atoms.", "The values leave out spin–orbit coupling.", "The remaining notes are on the crystal's structure and ground state.", "The ground state's two gaps alone don't show whether spin–orbit coupling has inverted the bands.", "With spin–orbit coupling a gap in r²SCAN is usually too narrow, unless the bands are inverted, so it needn't be nearer the real one than the gap without."], "caution": "The crystal's structure or ground state is in some doubt; see the notes after the results.", "structure": {"cell": {"a": 6.071, "c": 12.134}, "sites": [["Sn", "8d", 0.2558, 0.25, 0.125], ["Ge", "4a", 0, 0, 0], ["Si", "4b", 0, 0, 0.5]], "relaxed_in": "r²SCAN", "starting_structure": "a calculated one from the Alexandria database"}, "values": {"mean_charges_e": {"Sn": 0.32, "Ge": -0.37, "Si": -0.27}, "mean_basin_volumes_Å3": {"Sn": 28.9, "Ge": 27.9, "Si": 26.2}}, "ground_state": {"method": "r²SCAN", "program": "our DFT code", "energy_above_hull_meV_per_atom": 91, "magnetic_order": "none"}, "notes_on_the_results": {"notes": ["The remaining notes are on the crystal's structure and ground state.", "In r²SCAN, a gap as narrow as this crystal's is often half the real one, or less."]}, "run_times": {"this_property": ["Our DFT code, r²SCAN single point with Bader charges (8 atoms, 200 k-points): 14 s on 4 vCPUs (AMD EPYC)."]}}